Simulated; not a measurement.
{"fragment": "Co(iPr-amd)2", "formula": "CoC16H34N4", "covered_by": "CH3*, 6 in the cell, or 4.0 a nm²", "abbreviations": {"iPr-amd": "N,N'-diisopropylacetamidinate, C8H17N2"}, "face": "CoSi₂(111)", "about": "Part of a network of reactions for the thermal atomic layer deposition of CoSi2 on itself. The slab was cut from the crystal at rev-vdW-DF2's lattice (a = 5.349 Å), and is 10.7 Å thick, with its lowest 50% of atoms held and Si outermost. In rev-vdW-DF2 it had the lowest surface energy of 18 endings of 9 low-index faces that aren't polar, each in its smallest cell, at chemical potentials midway between those of the film's equilibria with its two neighbouring solids. In rev-vdW-DF2's tests of this slab with Cl, CO and an adatom, a finer k-mesh than the energies' moved an energy of adsorption by up to 0.02 eV (1.6%), a wider cell (where the site was the same) by 0.01 eV (1.2%), and more held layers by 0.09 eV (7.5%), where the percentages are of those energies' mean size.", "method": "Plane-wave PAW DFT in our DFT code. rev-vdW-DF2 made the structures and vibrations, from starts that learned potentials proposed, and r²SCAN+rVV10, optB88-vdW and RPBE are single points on those structures. optB88-vdW is close kin to rev-vdW-DF2, so their agreement shows little. RPBE has no dispersion, so it binds large fragments too weakly, to the slab and to each other. A star marks what is adsorbed. Energies are electronic, with no zero-point energy unless they say so. PET-MAD ran with D3 dispersion. The slab is Co48Si96, with its lowest 72 atoms held, in a cell of 1.49 nm² by 32.5 Å, with a dipole correction. Its k-mesh is 2×2 shifted for structures and 3×3 shifted for energies, which are extrapolated from a Gaussian smearing of 0.2 eV. Each energy had a search for lower electronic states. rev-vdW-DF2's also tested for a magnet, and the other methods have spin only where it found one. In a bond or a structure the slab's atoms are marked (s) and the layer's (l), and z is from the slab's highest atom under the layer alone. Atoms count as bonded within 1.22 times the sum of their covalent radii plus 0.1 Å, and hollows of different stacking aren't told apart. Wavenumbers are with the slab held still, so by the reduced mass the stretch of a bond to one of its atoms is too low, by up to about half where that atom is much the lighter. The layer is held still too, so the stretch of a heavy atom's bond to one of its light atoms can be several times too low. The layer's copies are spectators, and whatever the equation names is added to them. Every structure has that same count, which stay whole on the slab but are arranged anew, and its energy is taken against the layer alone, as its own search arranged it, which needn't be the lowest way. What is added can squeeze the spectators into the rest of a small cell, which can cost more than on a wide face at this coverage. Only a metal atom that is added, bare or in a complex, may bond to spectators, and not if one of its ligands is their like. Any other bond to one counts as another species, and so as another step. Whether such a layer would form, or last at a process's temperature, isn't tested here.", "the_layer_alone_in_rev-vdW-DF2": {"copies_by_their_bonds": {"C to 1 Si": 6}}, "known_errors": ["Against 9 binding energies of H, O and small molecules on Ru, Rh and Ir, derived from measurements, the mean absolute error was 0.33 eV (29% of the mean size) in rev-vdW-DF2, 0.49 (43%) in r²SCAN+rVV10, 0.33 (29%) in optB88-vdW and 0.29 (25%) in RPBE. In rev-vdW-DF2, all of them were too strong. RPBE's error is mostly that of NH₃ and two alkanes, which it binds too weakly or not at all. In rev-vdW-DF2, 7 differences between them of over 0.2 eV (0.61 on average) were 25% off, and 100% had the right sign. So rev-vdW-DF2 missed our pass mark (0.2 eV and 25%, with differences under 50% off and 85% right in sign). Trends between faces are barely tested. No measured case had a halogen, a precursor or a large ligand, or was on Mo or a compound.", "In all 26 whole reactions that were checked against tabulated enthalpies (of metal halides, carbonyls and RuO₄), all four methods put the way from the gaseous precursor to the film too far uphill, by a mean 1.6 to 1.9 eV a molecule (47% to 57% of the mean size). Their spread doesn't show this error, and how it's shared among the steps is unknown.", "That check is of clean faces. Among spectators only two values were checked, water's binding among O on Ru and CO's barrier to burning among O on Rh (with 0.44 of a layer, against the measured 0.5), and the mean absolute error was 0.18 eV (20% of the mean size) in rev-vdW-DF2, 0.33 (37%) in r²SCAN+rVV10, 0.18 (21%) in optB88-vdW and 0.27 (30%) in RPBE. These are too few for a pass.", "A lower arrangement may exist. A fragment that is no step's reactant has seldom had such a start.", "Of 161 random states and tops on covered faces, a search twice as long from another seed found one lower by over 0.1 eV for 29 (18%), by 1.12 eV at most, and only a higher one for 25. It found one for 1 of the 2 that had none.", "In 14 random cases with no spin in the narrower cells, VASP's r²SCAN+rVV10 gave the saddles' heights over their two ends within 0.008 eV of this program's on average (1.0% of their mean size), and 0.04 eV at worst."], "search": "The learned potential PET-MAD relaxed 56 starts, and then 32 changes to the lowest. The starts brought the free molecule down onto the layer or into a hole in it, or took its poses from the clean face, so a lower form may lie behind a barrier. One more had DFT's state on the clean face, held while the spectators settled. Another learned potential relaxed the lowest again. DFT relaxed 4 of the proposed structures.", "reaction": "Co(iPr-amd)2(g) → Co(iPr-amd)2*", "its_energy_eV": {"covered": {"rev-vdW-DF2": -1.31, "r²SCAN+rVV10": -0.93, "optB88-vdW": -1.71, "RPBE": 0.6, "range": "2.31 eV, 203% of their mean size (0.78 eV without RPBE)", "signs": "differ, but only by RPBE's"}, "clean": {"rev-vdW-DF2": -2.97, "r²SCAN+rVV10": -3.02, "optB88-vdW": -3.19, "RPBE": 0.45}}, "rise_from_the_clean_face_eV": {"rev-vdW-DF2": 1.66, "r²SCAN+rVV10": 2.08, "optB88-vdW": 1.48, "RPBE": 0.15, "range": "1.93 eV, 144% of their mean size (0.60 eV without RPBE)", "signs": "agree"}, "in_rev-vdW-DF2": {"bonded": "it lies clear of the slab", "bonded_on_the_clean_face": "Co to 1 Co and 1 Si; N to 1 Si (×2)", "bonds_to_the_slab_Å": "none, and the nearest contact is 3.12 Å", "own_bonds_Å": {"Co1–C6": 2.37, "C2–C6": 1.5, "Co1–N7": 1.9, "C6–N7": 1.34, "N7–C8": 1.46, "C8–C10": 1.53, "C8–C14": 1.53, "Co1–N18": 1.91, "C6–N18": 1.34, "N18–C19": 1.45, "C19–C21": 1.53, "C19–C25": 1.53, "Co1–C33": 2.37, "C29–C33": 1.5, "Co1–N34": 1.91, "C33–N34": 1.34, "N34–C35": 1.45, "C35–C37": 1.53, "C35–C41": 1.53, "Co1–N45": 1.9, "C33–N45": 1.34, "N45–C46": 1.46, "C46–C48": 1.53, "C46–C52": 1.53}, "bader_charge_e": 0.18, "bader_charges_e": {"Co1": 0.99, "C2": 0.01, "C6": 1.0, "N7": -1.12, "C8": 0.39, "C10": 0.01, "C14": 0.02, "N18": -1.13, "C19": 0.4, "C21": 0.02, "C25": 0.03, "C29": 0.01, "C33": 1.0, "N34": -1.13, "C35": 0.39, "C37": 0.02, "C41": 0.03, "N45": -1.12, "C46": 0.39, "C48": 0.02, "C52": 0.02}, "work_function_eV": {"the_layer_alone": 4.39, "with_it": 3.61}, "moment_of_the_cell_μB": 1.25, "wavenumbers_cm-1": "25 36 41 44 49 51 53 57 59 72 74 95 105 112 115 120 130 136 140 143 158 173 183 196 199 207 215 221 227 231 235 242 257 260 291 297 301 320 379 388 397 402 408 417 436 458 462 474 505 517 522 530 545 665 670 784 789 810 817 859 860 892 894 894 895 905 910 918 919 920 921 991 993 1000 1001 1054 1057 1105 1105 1108 1109 1120 1121 1140 1141 1151 1152 1186 1203 1297 1298 1312 1313 1318 1321 1324 1327 1338 1340 1342 1344 1345 1347 1360 1361 1362 1362 1399 1405 1422 1426 1426 1428 1429 1431 1432 1433 1434 1436 1436 1438 1448 1449 1450 1452 1455 1456 1463 1486 1493 1495 2910 2910 2930 2933 2938 2940 2943 2943 2944 2945 2949 2950 2970 2971 2998 2998 3002 3002 3004 3004 3007 3007 3008 3009 3016 3017 3019 3020 3021 3022 3022 3025 3067 3071", "to_the_nearest_spectators_Å": ["H32–H(l) 2.44", "H22–H(l) 2.47", "H55–H(l) 2.56"], "structure_Å": "Co1 0.00 0.00 5.14; C2 3.12 -2.29 5.32; H3 3.96 -1.87 4.75; H4 2.92 -3.29 4.94; H5 3.43 -2.38 6.37; C6 1.90 -1.41 5.22; N7 0.62 -1.80 5.18; C8 0.10 -3.16 5.13; H9 -0.99 -3.05 5.20; C10 0.37 -3.85 3.79; H11 -0.15 -4.82 3.74; H12 0.01 -3.23 2.96; H13 1.44 -4.04 3.62; C14 0.52 -4.02 6.34; H15 0.32 -3.48 7.28; H16 -0.07 -4.95 6.35; H17 1.58 -4.30 6.31; N18 1.90 -0.08 5.19; C19 3.09 0.76 5.21; H20 3.98 0.11 5.20; C21 3.16 1.64 3.96; H22 3.20 1.02 3.05; H23 2.27 2.29 3.87; H24 4.05 2.28 3.98; C25 3.15 1.58 6.51; H26 2.26 2.21 6.62; H27 3.19 0.91 7.38; H28 4.04 2.22 6.52; C29 -3.12 2.27 5.34; H30 -3.45 2.28 6.39; H31 -2.92 3.30 5.03; H32 -3.95 1.90 4.73; C33 -1.90 1.41 5.19; N34 -1.90 0.07 5.10; C35 -3.09 -0.76 5.16; H36 -3.98 -0.11 5.15; C37 -3.17 -1.66 3.92; H38 -3.29 -1.06 3.01; H39 -4.03 -2.35 3.99; H40 -2.26 -2.26 3.80; C41 -3.13 -1.56 6.47; H42 -2.23 -2.19 6.57; H43 -3.15 -0.88 7.33; H44 -4.02 -2.21 6.51; N45 -0.62 1.80 5.15; C46 -0.10 3.16 5.22; H47 0.99 3.04 5.26; C48 -0.50 3.90 6.51; H49 -1.56 4.16 6.54; H50 -0.28 3.28 7.39; H51 0.08 4.83 6.60; C52 -0.40 3.98 3.96; H53 -1.47 4.21 3.84; H54 -0.08 3.43 3.06; H55 0.14 4.94 3.99; H(l) -4.09 1.66 2.30; H(l) 4.12 -1.08 2.15; H(l) 0.83 6.76 2.33"}, "notes": ["Each method takes the free molecule at its own lowest spin, with 1 unpaired electron in rev-vdW-DF2, but 3 in r²SCAN+rVV10 and 3 in RPBE. On the surface they all began from rev-vdW-DF2's spin, so one that favours another may bind it too weakly, by up to several tenths of an eV.", "Co(iPr-amd)2* is bound differently on the clean face (Co to 1 Co and 1 Si; N to 1 Si (×2)), so the two faces' values are of unlike states."], "run_times": ["a search for a fragment's layers with the learned potential PET-MAD (224 atoms): 6,232 s on 16 vCPUs (AMD EPYC).", "anneals by molecular dynamics, and relaxations with a learned potential, and not DFT (168 atoms): 100 s on one shared H100.", "relaxations with a learned potential, and not DFT, 2 runs (168 to 223 atoms): 1 to 4 s each on one shared H100.", "rev-vdW-DF2 relaxation of a slab in our DFT code, 8 runs (168 to 223 atoms): 196 to 1,427 s each on 16 vCPUs (AMD EPYC, Intel Xeon).", "rev-vdW-DF2 single point on a slab in our DFT code, with a search for lower electronic states, 3 runs (168 atoms): 81 to 915 s each on 16 vCPUs (AMD EPYC, Intel Xeon).", "a search for a fragment's poses with the learned potential PET-MAD (199 atoms): 2,814 s on 16 vCPUs (AMD EPYC).", "a search for a fragment's poses among spectators with the learned potential PET-MAD (223 atoms): 1,508 s on 16 vCPUs (AMD EPYC).", "a search for spectators' places around a held fragment with the learned potential PET-MAD (223 atoms): 515 s on 16 vCPUs (AMD EPYC).", "r²SCAN+rVV10 single point on a slab in our DFT code, with a search for lower electronic states (168 atoms): 334 s on 16 vCPUs (AMD EPYC).", "optB88-vdW single point on a slab in our DFT code, with a search for lower electronic states (168 atoms): 110 s on 16 vCPUs (AMD EPYC).", "RPBE single point on a slab in our DFT code, with a search for lower electronic states (168 atoms): 176 s on 16 vCPUs (Intel Xeon).", "rev-vdW-DF2 single point on a slab in our DFT code, with a search for lower electronic states (223 atoms): 370 s on 32 vCPUs (AMD EPYC).", "rev-vdW-DF2 force constants of an adsorbate by finite differences in our DFT code, 10 runs (223 atoms): 1,619 to 4,798 s each on 16 vCPUs (AMD EPYC, Intel Xeon).", "r²SCAN+rVV10 single point on a slab in our DFT code, with a search for lower electronic states (223 atoms): 903 s on 32 vCPUs (AMD EPYC).", "optB88-vdW single point on a slab in our DFT code, with a search for lower electronic states (223 atoms): 404 s on 32 vCPUs (AMD EPYC).", "RPBE single point on a slab in our DFT code, with a search for lower electronic states (223 atoms): 309 s on 32 vCPUs (AMD EPYC)."]}